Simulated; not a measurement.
{"formula": "Ba3Pd4Zn2In2", "space_group": "P-3m1", "property": "orbital make-up of the electronic states", "method": {"name": "r²SCAN, with Löwdin's projections of the states", "program": "our DFT code", "known_error": "In our tests on 61 crystals, our DFT code and VASP agreed within 0.05 eV on a centre and 1 point on a share nine times in ten, but another choice of orbitals often changes a share by 10 to 60% of itself, and typically moves a centre by 0.1 eV, or by 0.3 for an early metal's d and 0.7 for a metal's p."}, "notes": ["Our DFT code projects the states on free atoms' orbitals, made orthogonal by Löwdin's method, and our own script averages over energy, so counts and shares are approximate.", "A shell's centre is the mean energy of the middle 80% of its filled states, over all its element's atoms, and its marks are the means around their 10% and 90% points. Its count includes its share of the bonds, so a formally empty shell has one too.", "In our tests against measurement (in arXiv:1505.05245 and arXiv:2007.11150), r²SCAN put the d states of Zn and Cd 1.6 to 3.2 eV too high.", "Energies are from the Fermi level, and states are counted down to −12 eV, or −17 for Ba 5p, Zn 3d, In 5s and In 5p. A shell may have gaps between its marks, so its centre is a mean and needn't be a level. Weight in a distant band can pull a mark far out, and the centre too.", "Densities of states are of both spins, and are converged to about 5%, except beside narrow peaks and in dips. Those at the Fermi level are averaged over about 0.1 eV, so beside a steep edge they take in its tail.", "The rest of the states lies in shells that aren't named, such as most elements' outer s, or in no orbital, as between the atoms. Most metals' empty p shells aren't projected on, so their neighbours' counts and shares take in part of that weight.", "The empty d shell of Ba is projected on for the shares, and not for the counts.", "The d shell of Ba is wide enough to take in part of the neighbours' states, so its weight at the Fermi level can be too high.", "These states are calculated without spin–orbit coupling, which would split Ba 5p and In 5p."], "values": {"filled_shells": {"Ba 5p": {"electrons_per_atom": 6.0, "centre_eV": -13.84, "lower_mark_eV": -14.0, "upper_mark_eV": -13.7}, "Pd 4d": {"electrons_per_atom": 9.6, "centre_eV": -2.9, "lower_mark_eV": -3.8, "upper_mark_eV": -2.3}, "Zn 3d": {"electrons_per_atom": 10.0, "centre_eV": -7.4, "lower_mark_eV": -7.5, "upper_mark_eV": -7.3}, "In 5s": {"electrons_per_atom": 1.4, "centre_eV": -5.27, "lower_mark_eV": -7.5, "upper_mark_eV": -1.0}, "In 5p": {"electrons_per_atom": 1.9, "centre_eV": -2.7, "lower_mark_eV": -6.3, "upper_mark_eV": -0.4}}, "states_at_the_fermi_level_per_eV_per_atom": 0.36, "mean_states_per_eV_per_atom_in_ranges_from_the_fermi_level": {"−1.5 to 0 eV": 0.36, "−0.3 to 0 eV": 0.38, "0 to 0.3 eV": 0.5, "0 to 1.5 eV": 0.69}, "shares_at_the_fermi_level_percent": {"Ba 5d": 32, "In 5p": 24, "Pd 4d": 11, "In 5s": 3, "the rest": 29}, "states_at_the_fermi_level_per_eV_per_atom_of_its_element": {"Ba 5d": 0.42, "Pd 4d": 0.11, "Zn 3d": 0.004, "In 5s": 0.065, "In 5p": 0.48}}, "structure": {"cell": {"a": 4.529, "c": 16.588}, "sites": [["Ba", "1a", 0, 0, 0], ["Ba", "2c", 0, 0, 0.2752], ["Pd", "2d", "1/3", "2/3", 0.135], ["Pd", "2d", "1/3", "2/3", 0.6024], ["Zn", "2d", "1/3", "2/3", 0.8624], ["In", "2d", "1/3", "2/3", 0.4388]], "relaxed_in": "r²SCAN", "starting_structure": "a calculated one from the Alexandria database"}, "ground_state": {"method": "r²SCAN", "program": "our DFT code", "energy_above_hull_meV_per_atom": 118, "magnetic_order": "none"}, "notes_on_the_results": {"notes": ["Within 1.5 eV of the Fermi level the density of states, per eV and atom and averaged over about 0.1 eV, is highest (1.02) at +1.40 eV. Within 1.5 eV of the Fermi level it is lowest (0.32) at −0.70 eV."]}, "run_times": {"this_property": ["Our DFT code, r²SCAN single point with density of states, 2 runs (11 atoms, 243 k-points, 1,156-point k-mesh for the density of states): 21 to 22 s each on 16 vCPUs (AMD EPYC).", "Of these, the runs added for the analysis of the shells (methods run: r²SCAN) used 5.9 vCPU-minutes.", "Of these, the runs added for the analysis of the Fermi level (methods run: r²SCAN) used 5.6 vCPU-minutes.", "A calculation may also rest on runs that weren't added for it."]}}